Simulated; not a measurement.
{"subject": "InGaZnO₄ with W on 6.25% of the Ga sites (7.7×10²⁰ cm⁻³)", "series": ["Dopants on 6.25% of the Ga sites of InGaZnO₄ (7.7×10²⁰ cm⁻³)", "W on Ga in InGaZnO₄"], "host": {"name": "InGaZnO₄", "space_group": "R3m", "conventional_vectors_ang": {"a": [-1.655, 2.867, 0.0], "b": [3.311, 0.0, 0.0], "c": [0.0, 0.0, -25.765]}, "about": "Its lattice was relaxed beforehand in our DFT code, with r²SCAN. It's a crystal with its Ga and Zn in separate layers. Real IGZO has those mixed, and in transistors is mostly amorphous.", "conduction_edge_at": "Γ", "valence_edge_at": "0.33 of the way from Γ to Z"}, "cell": {"about": "One neutral dopant in a periodic cell with the undoped lattice, so the dopants form an ordered array, all of them substitutional, with no pairs, clusters or compensating defects. It doesn't show whether so much can be dissolved, or how much of it would be active in a real sample. In particular, one neutral dopant can't form a negative DX centre by taking another's electron.", "formula": "Zn16In16Ga15O64W", "nearest_dopants_apart_ang": 11.5, "vectors_ang": [[-6.621, 3.823, 8.588], [6.621, 3.823, 8.588], [0.0, 7.646, -8.588]]}, "structure": {"method": "r²SCAN in VASP 6.6.1 (our patched build), on a k-mesh of 3×3×3, through Γ, with our own optimiser. PBEsol first relaxed 7 starts with no symmetry in a cell of 63 atoms: the dopant on its site, with its neighbours moved out or in, with a bond broken in either of two ways, and shaken. r²SCAN then relaxed the lowest few there, each with the symmetry that it nearly had, and the best once more with no symmetry and a bond stretched. That search was repeated in a cell of 28 atoms, where free electrons cost more, and its best form, if new, was tried too. The lowest, and up to five others that might be lower at this concentration, were then relaxed in this cell. A form with less symmetry is taken only if it's lower by about 0.03 eV. In r²SCAN, a dopant whose valence differs from the replaced atom's began with a moment, and unless one is given lost it, or was lower without it. A hybrid's own relaxation, which wasn't run, might trap a carrier that this leaves free.", "known_error": "The search can miss a lower form for a dopant with two or more spare electrons. ", "site": "Ga site, beside 5 O", "point_group": "3m", "keeps_the_site's_symmetry": true, "dopant's_move_ang": 0.0, "bonds_ang": ["O 1.927", "O 1.927", "O 1.927", "O 2.053", "O 2.084"], "moment_bohr_magnetons": 2.02, "the_replaced_atom's_bonds_ang": ["O 1.911", "O 1.911", "O 1.911", "O 1.954", "O 1.971"], "atoms_near_the_dopant_ang": ["W 0.000 0.000 0.000", "O -1.669 0.964 -0.008", "O 0.000 -1.927 -0.008", "O 1.669 0.964 -0.008", "O 0.000 0.000 2.052", "O 0.000 0.000 -2.084", "Zn -1.686 0.973 -2.593", "Zn 0.000 -1.947 -2.593", "Zn 1.686 0.973 -2.593", "Ga 1.668 2.922 0.009", "Ga -1.697 -2.906 0.009", "Ga -1.668 2.922 0.009", "Ga -3.365 -0.017 0.009", "Ga 1.697 -2.906 0.009", "Ga 3.365 -0.017 0.009", "In -1.668 0.963 3.100", "In 0.000 -1.926 3.100", "In 1.668 0.963 3.100", "O 1.651 2.849 1.950", "O -1.642 -2.854 1.950", "O -1.651 2.849 1.950", "O 1.642 -2.854 1.950", "O 3.293 0.005 1.950", "O -3.293 0.005 1.950", "O 0.000 3.833 -0.014", "O 3.320 -1.917 -0.014", "O -3.320 -1.917 -0.014", "O 1.660 2.855 -1.950", "O -1.643 -2.865 -1.950", "O -1.660 2.856 -1.950", "O -3.303 0.010 -1.950", "O 1.643 -2.865 -1.950", "O 3.303 0.010 -1.950"], "other_forms": [{"energy_over_it_eV": 0.04, "site": "Ga site, beside 5 O", "point_group": "m", "keeps_the_site's_symmetry": false, "dopant's_move_ang": 0.28, "bonds_ang": ["O 1.843", "O 1.994", "O 2.012", "O 2.025", "O 2.025"], "moment_bohr_magnetons": 1.89}], "notes": ["Another site or form lies close, and the other methods might prefer it."]}, "lattice_strain": {"method": "r²SCAN in VASP 6.6.1 (our patched build): the doped cell's stress, less the undoped cell's and corrected for the plane waves' cutoff and the forces left on its atoms, over the host's stiffness. This is the strain that would free the cell, to first order, averaged over the dopant's orientations. It includes the free carriers' own effect. The bands below are at the undoped lattice, and the gap's further change is the undoped host's under this strain, in r²SCAN.", "known_error": "Against measured lattices, for 17 dopants in Si, Ge, diamond, GaAs, GaSb and two oxides, the median error in the strain over the dopants' density was 0.25 Å³, or 9%, with every sign right, which passed our check. In those oxides, Nb's in SrTiO₃ was 1% too large, and Sn's in In₂O₃ 37% too small. It has no layered host.", "mean_linear_strain_percent": 0.301, "by_axis_percent": {"across c": 0.337, "along c": 0.229}, "linear_strain_over_the_dopants'_density_ang3": 3.93, "gap's_further_change_eV": -0.033}, "bands": {"method": "Each method is a self-consistent run in VASP 6.6.1 (our patched build) on the structure above, with a Gaussian smearing of 0.08 eV and no spin–orbit coupling. Our own script unfolds its orbitals by projecting them on the host's Bloch states. A doped cell's band edge is where most of the weight of the host's edge state has gone, so the dopant's own states may lie in the gap beyond it. Where the dopant splits degenerate states, an edge or valley is the mean of those that fold onto one k-point of the cell. Changes are from the same cell with no dopant, and an edge's own shift is against the mean potential at the cores of the host's atoms beyond the dopant's neighbours. A share on an atom is that of the weight within all the atoms' spheres. Carriers count as free where over half of their orbital (or 35%, if that gives a whole number of them) lies on the host's few states nearest the edge, or nearly all on its nearest dozen, and the edge itself holds some. Two filled orbitals that share one such state evenly count as one. The plane waves reach 430 eV, with the PAW files Ga_d_GW, In_d_GW, O_GW, W_sv and Zn_GW. The undoped host's Fermi surface for that many carriers comes from fine k-meshes of its primitive cell, in the same method, at 0 K, and gives the rigid bands' values. The unfolded band's shift and slope at one pair of k-points then give the values with the dopant, and those with the same carriers in a uniform background in its place. Those points lie away from the array's Bragg planes, on HSE06's surface for the nearest of 0.5, 1, 2 or 3 carriers in the cell. An ordered array also slows an orbital just by mixing in the host's states that it folds nearby, as a random alloy wouldn't. So the slope is divided by that which the same mixture of up to 14 of the nearest would have in the rigid bands. The Fermi level and the edges keep the array's repulsion between those states, except among nearly level ones, whose mean is taken. The optical mass is ne²/ε₀ωp², with ωp unscreened, so a measured plasma edge lies lower by about √ε∞. It has no enhancement by phonons. None of these functionals has the carriers' dynamical screening, which narrows a real doped crystal's gap, and only the hybrid has part of their exchange. The absorption edge is the lowest vertical transition that the carriers don't block, whether or not it's allowed, with no excitons or band tails. The band that holds no carriers is taken to shift as its edge does. The array folds host states near the conduction edge onto each other, and the dopant's self-consistent potential mixes them. The scattering potential is the root-mean-square matrix element between those that first become nearly level, about 1.09 eV from the edge and 0.60 Å⁻¹ apart, times the cell's volume. Where a second band is nearly level at the same wavevector, the mean includes the element with it too, which may be zero by symmetry. In the Born approximation the rate of scattering between them goes as its square. It isn't a mobility, and says nothing of scattering between other states. It's left out where the dopant mixes them strongly with further levels. Levels are from the doped cell's valence edge, and their ranges are over the k-points that were run. The dopant's own are the states with over a quarter of their weight on it, within the energies that were looked at.", "known_error": "The masses missed our check against measured plasma energies: for 10 pairs of host and dopant, HSE06's median error was 32%, and the meta-GGAs' 19 to 34%. In HSE06, Mo in In₂O₃ got no mass, and counts as a miss. P in Ge was within 1%, Sn in In₂O₃ about 10% too light, C in GaAs 45% too heavy, and Nb in SrTiO₃ 65% too light. Two labs' masses for Al in ZnO themselves differ by a factor of 1.8. The rise of the absorption edge, or of the Fermi level over the valence edge, missed our check: for 10 donors in oxides and GaN, HSE06's was always above the measured one, by a median of 0.24 eV, or 82%, and the meta-GGAs' by 0.23 to 0.29 eV. It had the right order in 39 of the 41 pairs of one lab's samples that differ by over 0.05 eV. The gap's narrowing by carriers missed our check: for Si in β-Ga₂O₃ and Zn in GaAs, HSE06 gave only about 12% of that inferred from measurements, and the meta-GGAs about 5%. Which of a dopant's carriers are bound, and its own levels, weren't checked against measurements, and one dopant in a cell can't be a mixture of charge states. Mo on 6.25% of In₂O₃'s In sites has no free electrons here in HSE06, though measured Mo-doped films have 2 to 5×10²⁰ cm⁻³. In our tests on F in ZnO and Al in Si, a cutoff of 620 eV with finer grids moved the meta-GGAs' change of gap, Fermi level and mass by at most 1%. For Al in 54 atoms of Si, a finer k-mesh moved HSE06's by 3%, 1% and under 1%. The array's shape matters. For 147 dopants in two shapes of cell, scaled to one concentration, r²SCAN's change of gap differed by a median of 0.012 eV (28% of it), and for one in ten by over 0.04 eV, or more than its own size. Between two shapes of cell, for 120 donors and acceptors in r²SCAN, the dopant's effect on the Fermi level differed by a median of 0.006 eV (2% of its depth), and for one in ten by over 0.04 eV (9%). Its effect on the mass differed by under 4% of the mass for nine in ten. ", "r²SCAN, a meta-GGA": {"k_mesh": "3×3×3, through Γ", "spin": "It was started with a moment, and the array's moments are all parallel. An edge's level is the two spins' mean.", "outcome": "Each dopant gives 1 free electron to the host's conduction band, or 7.7×10²⁰ cm⁻³.", "moment_bohr_magnetons": {"cell": 2.02, "in_the_dopant's_sphere": 1.5, "in_its_neighbours'": 0.17}, "undoped_gap_eV": 1.746, "gap_change_eV": 0.035, "conduction_edge": {"shift_eV": 0.008, "weight_kept_percent": 99, "on_the_dopant_percent": 0.7, "minority_spin_over_majority_eV": 0.02}, "valence_edge": {"shift_eV": -0.027, "weight_kept_percent": 95, "on_the_dopant_percent": 0.2, "minority_spin_over_majority_eV": 0.008}, "free_electrons": {"with_the_dopant": {"fermi_level_above_the_conduction_edge_eV": 0.98, "fermi_level_above_the_valence_edge_eV": 2.76, "absorption_edge's_rise_eV": 1.012, "optical_mass_in_electron_masses": 0.397, "unscreened_plasma_energy_eV": 1.63}, "undoped_in_a_uniform_background": {"gap_change_eV": -0.001, "fermi_level_above_the_conduction_edge_eV": 1.003, "absorption_edge's_rise_eV": 1.003, "optical_mass_in_electron_masses": 0.389, "unscreened_plasma_energy_eV": 1.65}, "undoped_with_rigid_bands": {"fermi_level_above_the_conduction_edge_eV": 1.0, "absorption_edge's_rise_eV": 1.001, "optical_mass_in_electron_masses": 0.39, "optical_mass_by_axis": {"across c": 0.388, "along c": 0.394}, "unscreened_plasma_energy_eV": 1.65, "states_at_the_fermi_level_per_eV_cm3": 1.5e+21}}, "band_at_the_fermi_surface": {"slope_over_the_undoped_band's": 0.98, "with_only_the_seven_nearest_put_down_to_the_array": 0.98, "with_the_array's_own_slowing": 0.98, "weight_kept_percent": 98, "on_the_dopant_percent": 1.0, "mostly_in_its_shell": "d", "on_the_replaced_atom_when_undoped_percent": 1.0}, "scattering_potential_for_electrons_eV_ang3": 36.0, "dopant's_own_levels": [{"shell": "d", "lies": "in the conduction band", "spin": "majority", "mean_eV": 2.39, "range_eV": [2.38, 2.4], "filled_percent": 100, "on_the_dopant_percent": 71}, {"shell": "d", "lies": "in the conduction band", "spin": "majority", "mean_eV": 3.67, "range_eV": [3.64, 3.72], "filled_percent": 0, "on_the_dopant_percent": 60}, {"shell": "d", "lies": "in the conduction band", "spin": "minority", "mean_eV": 4.42, "range_eV": [4.23, 4.66], "filled_percent": 0, "on_the_dopant_percent": 54}], "energies_looked_at_eV": [-1.1, 5.3]}, "TASK, a meta-GGA made for band gaps": {"k_mesh": "3×3×3, through Γ", "spin": "It was started with a moment, and the array's moments are all parallel. An edge's level is the two spins' mean.", "outcome": "Each dopant gives 1 free electron to the host's conduction band, or 7.7×10²⁰ cm⁻³.", "moment_bohr_magnetons": {"cell": 2.05, "in_the_dopant's_sphere": 1.63, "in_its_neighbours'": 0.06}, "undoped_gap_eV": 2.672, "gap_change_eV": 0.01, "conduction_edge": {"shift_eV": -0.02, "weight_kept_percent": 99, "on_the_dopant_percent": 0.7, "minority_spin_over_majority_eV": 0.035}, "valence_edge": {"shift_eV": -0.03, "weight_kept_percent": 95, "on_the_dopant_percent": 0.2, "minority_spin_over_majority_eV": 0.009}, "free_electrons": {"with_the_dopant": {"fermi_level_above_the_conduction_edge_eV": 0.904, "fermi_level_above_the_valence_edge_eV": 3.586, "absorption_edge's_rise_eV": 0.912, "optical_mass_in_electron_masses": 0.408, "unscreened_plasma_energy_eV": 1.61}, "undoped_in_a_uniform_background": {"gap_change_eV": -0.023, "fermi_level_above_the_conduction_edge_eV": 0.925, "absorption_edge's_rise_eV": 0.905, "optical_mass_in_electron_masses": 0.398, "unscreened_plasma_energy_eV": 1.63}, "undoped_with_rigid_bands": {"fermi_level_above_the_conduction_edge_eV": 0.918, "absorption_edge's_rise_eV": 0.921, "optical_mass_in_electron_masses": 0.401, "optical_mass_by_axis": {"across c": 0.396, "along c": 0.413}, "unscreened_plasma_energy_eV": 1.62, "states_at_the_fermi_level_per_eV_cm3": 1.5e+21}}, "band_at_the_fermi_surface": {"slope_over_the_undoped_band's": 0.98, "with_only_the_seven_nearest_put_down_to_the_array": 0.98, "with_the_array's_own_slowing": 0.98, "weight_kept_percent": 98, "on_the_dopant_percent": 1.2, "mostly_in_its_shell": "d", "on_the_replaced_atom_when_undoped_percent": 1.1}, "scattering_potential_for_electrons_eV_ang3": 45.0, "impurity_bands_in_the_gap": [{"spin": "majority", "mean_eV": 2.37, "range_eV": [2.36, 2.37], "filled_percent": 100, "on_the_dopant_percent": 71, "on_its_neighbours_percent": 20, "can_hold_electrons": 2}], "dopant's_own_levels": [{"shell": "d", "lies": "in the gap", "spin": "majority", "mean_eV": 2.37, "range_eV": [2.36, 2.37], "filled_percent": 100, "on_the_dopant_percent": 71}, {"shell": "d", "lies": "in the conduction band", "spin": "majority", "mean_eV": 3.98, "range_eV": [3.94, 4.02], "filled_percent": 0, "on_the_dopant_percent": 65}, {"shell": "d", "lies": "in the conduction band", "spin": "minority", "mean_eV": 5.13, "range_eV": [5.02, 5.29], "filled_percent": 0, "on_the_dopant_percent": 65}], "energies_looked_at_eV": [-1.1, 6.2]}, "LAK, a meta-GGA made for gaps and bonding": {"k_mesh": "3×3×3, through Γ", "spin": "It was started with a moment, and the array's moments are all parallel. An edge's level is the two spins' mean.", "outcome": "Each dopant gives 1 free electron to the host's conduction band, or 7.7×10²⁰ cm⁻³.", "moment_bohr_magnetons": {"cell": 2.02, "in_the_dopant's_sphere": 1.55, "in_its_neighbours'": 0.16}, "undoped_gap_eV": 1.978, "gap_change_eV": 0.043, "conduction_edge": {"shift_eV": 0.015, "weight_kept_percent": 99, "on_the_dopant_percent": 0.8, "minority_spin_over_majority_eV": 0.02}, "valence_edge": {"shift_eV": -0.027, "weight_kept_percent": 95, "on_the_dopant_percent": 0.2, "minority_spin_over_majority_eV": 0.009}, "free_electrons": {"with_the_dopant": {"fermi_level_above_the_conduction_edge_eV": 0.951, "fermi_level_above_the_valence_edge_eV": 2.971, "absorption_edge's_rise_eV": 0.991, "optical_mass_in_electron_masses": 0.4, "unscreened_plasma_energy_eV": 1.63}, "undoped_in_a_uniform_background": {"gap_change_eV": 0.01, "fermi_level_above_the_conduction_edge_eV": 0.973, "absorption_edge's_rise_eV": 0.984, "optical_mass_in_electron_masses": 0.393, "unscreened_plasma_energy_eV": 1.64}, "undoped_with_rigid_bands": {"fermi_level_above_the_conduction_edge_eV": 0.971, "absorption_edge's_rise_eV": 0.973, "optical_mass_in_electron_masses": 0.393, "optical_mass_by_axis": {"across c": 0.39, "along c": 0.399}, "unscreened_plasma_energy_eV": 1.64, "states_at_the_fermi_level_per_eV_cm3": 1.5e+21}}, "band_at_the_fermi_surface": {"slope_over_the_undoped_band's": 0.98, "with_only_the_seven_nearest_put_down_to_the_array": 0.98, "with_the_array's_own_slowing": 0.98, "weight_kept_percent": 98, "on_the_dopant_percent": 0.9, "mostly_in_its_shell": "s", "on_the_replaced_atom_when_undoped_percent": 1.0}, "scattering_potential_for_electrons_eV_ang3": 33.0, "dopant's_own_levels": [{"shell": "d", "lies": "in the conduction band", "spin": "majority", "mean_eV": 2.24, "range_eV": [2.24, 2.24], "filled_percent": 100, "on_the_dopant_percent": 71}, {"shell": "d", "lies": "in the conduction band", "spin": "majority", "mean_eV": 3.79, "range_eV": [3.76, 3.86], "filled_percent": 0, "on_the_dopant_percent": 61}, {"shell": "d", "lies": "in the conduction band", "spin": "minority", "mean_eV": 4.47, "range_eV": [4.43, 4.52], "filled_percent": 0, "on_the_dopant_percent": 58}, {"shell": "d", "lies": "in the conduction band", "spin": "minority", "mean_eV": 4.99, "range_eV": [4.77, 5.15], "filled_percent": 0, "on_the_dopant_percent": 64}], "energies_looked_at_eV": [-1.2, 5.5]}, "no_result": {"HSE06": "It wasn't run in this cell."}, "agreement": "The methods agree on the number of free carriers. At the undoped lattice the gap widens in r²SCAN and LAK, and changes by no more than 0.01 eV in TASK. Against the rigid bands', the optical mass changes by no more than 8% in r²SCAN, TASK and LAK."}, "run_times": ["PBEsol relaxation of a doped cell in VASP, 14 runs (28 to 63 atoms): 150 to 1,272 s each on 8 vCPUs (AMD EPYC).", "r²SCAN relaxation of a doped cell in VASP, 14 runs (28 to 112 atoms): 1,013 to 18,445 s each on 32 vCPUs (AMD EPYC, Intel Xeon).", "r²SCAN relaxation of a doped cell in VASP, 2 runs (28 atoms): 1,373 to 1,527 s each on 16 vCPUs (AMD EPYC).", "r²SCAN bands of the doped cell in VASP (112 atoms): 2,261 s on 32 vCPUs (AMD EPYC).", "r²SCAN bands of the undoped cell in VASP (112 atoms): 1,329 s on 32 vCPUs (Intel Xeon).", "r²SCAN bands of the undoped cell with carriers in a uniform background in VASP (112 atoms): 1,928 s on 32 vCPUs (AMD EPYC).", "TASK bands of the doped cell in VASP (112 atoms): 21,841 s on 32 vCPUs (AMD EPYC).", "TASK bands of the undoped cell in VASP (112 atoms): 3,031 s on 32 vCPUs (AMD EPYC).", "TASK bands of the undoped cell with carriers in a uniform background in VASP (112 atoms): 2,335 s on 32 vCPUs (AMD EPYC).", "LAK bands of the doped cell in VASP (112 atoms): 2,949 s on 32 vCPUs (Intel Xeon).", "LAK bands of the undoped cell in VASP (112 atoms): 1,080 s on 32 vCPUs (Intel Xeon).", "LAK bands of the undoped cell with carriers in a uniform background in VASP (112 atoms): 1,717 s on 32 vCPUs (AMD EPYC).", "r²SCAN stress of the doped cell in VASP (112 atoms): 3,200 s on 32 vCPUs (Intel Xeon).", "r²SCAN stress of the undoped cell in VASP (112 atoms): 1,818 s on 32 vCPUs (AMD EPYC)."]}